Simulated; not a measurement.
{"formula": "Sr3Ni2Al7", "space_group": "R-3m", "property": "Bader charges", "method": {"name": "r²SCAN, with Bader's analysis of the density", "program": "our DFT code", "known_error": "In our tests on over 100 crystals, our DFT code's and VASP's mean charges of an element differed by 0.01 e in the median, and by about 0.3 e at most, in perchlorates, where our DFT code's match a calculation with all the electrons."}, "notes": ["Sites are numbered by element in the order of the structure's list, and are given only where an element's atoms differ by 0.05 e or more.", "A Bader charge is not an oxidation state: in a salt it's usually smaller, and in an alloy it also counts how the atoms share the space.", "Our own script averages the atoms' charges, and gives any maximum of the density on a bond between two like atoms of a non-metal or metalloid to those atoms.", "Electrons between the atoms, as in an electride, count as an atom's unless the density has a maximum there."], "structure": {"cell": {"a": 5.721, "c": 25.821}, "sites": [["Sr", "3a", 0, 0, 0], ["Sr", "6c", 0, 0, 0.1451], ["Ni", "6c", 0, 0, 0.3347], ["Al", "3b", 0, 0, 0.5], ["Al", "18h", 0.1663, 0.8337, 0.262]], "relaxed_in": "r²SCAN", "starting_structure": "a calculated one from the Alexandria database"}, "values": {"mean_charges_e": {"Sr": 1.23, "Ni": -2.4, "Al": 0.16}, "charges_of_unlike_sites_e": {"Sr1": 1.31, "Sr2": 1.19, "Al1": -0.6, "Al2": 0.28}, "mean_basin_volumes_Å3": {"Sr": 19.0, "Ni": 25.0, "Al": 19.6}}, "ground_state": {"method": "r²SCAN", "program": "our DFT code", "energy_above_hull_meV_per_atom": 89, "magnetic_order": "none"}, "run_times": {"this_property": ["Our DFT code, r²SCAN single point with Bader charges (12 atoms, 392 k-points): 42 s on 4 vCPUs (AMD EPYC)."]}}